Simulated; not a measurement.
{"formula": "Sc2FeCu", "space_group": "Fm-3m", "property": "plasma frequency and Fermi velocity", "method": {"name": "r²SCAN", "program": "The DFT code and BoltzTraP2 26.3.1", "known_error": "In our tests on 28 metals, its plasma frequencies missed the measured ones by 13% in the median and were mostly too high, most of all in the magnets Fe and FeSn, at 1.7 and 2.6 times the measured."}, "notes": ["BoltzTraP2 interpolated the bands from 160 irreducible k-points. The sums over the Fermi surface are at 300 K, without spin–orbit coupling. The plasma frequency is Drude's, unscreened. All electrons are taken to have one mean free path λ, which isn't calculated. Correlations that make electrons heavier are left out.", "These are the figures of the magnetic order that is given, and can change much with that order.", "The remaining notes are on the crystal's structure and ground state.", "r²SCAN puts the magnetic metals Cr, Fe and Co too low in energy beside many of their compounds, so one that has been made can seem unstable, most of all where that element is among its competing phases.", "r²SCAN can give a metal moments that are too large, or that the real one lacks, and can choose the wrong order."], "caution": "The crystal's structure or ground state is in some doubt; see the notes after the results.", "structure": {"cell": {"a": 6.407}, "sites": [["Sc", "8c", 0.25, 0.25, 0.25], ["Fe", "4a", 0, 0, 0], ["Cu", "4b", 0.5, 0.5, 0.5]], "relaxed_in": "r²SCAN", "starting_structure": "a calculated one from the Alexandria database"}, "values": {"plasma_frequency_eV": 3.72, "rms_fermi_velocity_1e5_m_per_s": 3.02, "resistivity_times_mean_free_path_1e-16_ohm_m2": 11.8}, "ground_state": {"method": "r²SCAN", "program": "dft", "energy_above_hull_meV_per_atom": 153, "magnetic_order": "antiferromagnetic"}, "notes_on_the_results": {"notes": ["On their own k-mesh, these sums have 0.95 states per eV and atom at the Fermi level.", "The remaining notes are on the crystal's structure and ground state.", "In its magnetic order, a distortion strains the crystal by up to 0.4%, which is averaged out in the structure that is given."]}, "run_times": {"this_property": ["r²SCAN single point with band energies, 3 runs (8 atoms, 640 k-points, spin-polarised): from 16 s (bands at 63 k-points) to 27 s (bands at 320 k-points) on 16 vCPUs (Intel Xeon), summing to 60 s.", "BoltzTraP2, band interpolation and Boltzmann transport, 2 runs (8 atoms, 12 bands): 5 s (160 irreducible k-points) and 8 s (63 irreducible k-points) on 4 vCPUs (Intel Xeon).", "Together these used 17 vCPU-minutes."]}}